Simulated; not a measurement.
{"material": "amorphous Sb₃₅Te₄₂Se₂₃", "family": "selector and phase-change alloys", "design": {"base": "Te", "second": "Sb", "second_percent": 35, "third": "Se", "third_percent": 23, "fourth": null, "fourth_percent": 0}, "nominal_atomic_percent": {"Sb": 35.0, "Se": 23.0, "Te": 42.0}, "method": "One cell of this glass, which learned potentials quenched from the melt and DFT then relaxed. One cell's values scatter about the glass's. The melts were cooled under a load, which was chosen to bring six trial glasses near their measured densities. So fast a quench leaves more disorder than a real glass has, and the composition may really crystallise or unmix. VASP then calculated the cells in r²SCAN+rVV10 at one k-point, without spin. A cell counts as relaxed if no force is over 0.15 eV/Å. A learned potential proposes how the ions follow a strain or a field, and directions in which it slides are pinned. That can leave one cell's modulus a fifth too high. The moduli are Voigt's averages, an upper bound. Neighbours are counted within 0.4 Å of the sum of their covalent radii but not across four-membered rings, and their means are over the atoms. The mean bond length averages each kind of bond's median. The formation energy is from the elements' crystals and molecules, whose runs had their own cutoff and k-meshes, with no correction. The electrons' responses are plain r²SCAN's. The spectrum is of independent electrons on a finer mesh, with the empty bands raised by HSE06's shift. Tauc's line is fitted where α is 100,000 to 400,000 per cm. The index is at 1550 nm, from that spectrum alone. The index leaves out the defects' absorption, below the Tauc gap or under 0.25 eV in r²SCAN. A nearly gapless cell's index can be a fifth from the others'.", "check_against_measurements": {"summary": "Against measurements on chalcogenide films and glasses, this method's mean error, and its root-mean-square error in a change, were: density 3% low and 4% (32 cases, and 1 with no value); Young's modulus 14% low and 20% (32 cases); index 7% high and 11% (18 cases); dielectric constant κ 4% high and 24% (8 cases, and 2 with no value); Tauc gap 22% low and 29% (27 cases). Over amorphous materials of all sorts, they were 1% high and 2% for 50 bond lengths, and 1% high and 13% for 53 coordination numbers. Between like materials the Tauc gap did no better than predicting no change. There were too few cases to judge dielectric constant κ. No formation energy or thermal conductivity was compared.", "properties": {"density": {"bar": "met", "least_change_taken_as_resolved": "10%"}, "Young's modulus": {"bar": "missed, with an error in a change of 20%, against a bar of 13% and 44% for predicting no change", "least_change_taken_as_resolved": "22%"}, "refractive index": {"bar": "missed, with an error in a change of 11%, against a bar of 3.5% and 22% for predicting no change", "least_change_taken_as_resolved": "13%"}, "mean bond length": {"bar": "missed, with an error in a change of 2.7% among films, against a bar of 2% and 22% for predicting no change", "least_change_taken_as_resolved": "4%"}, "mean coordination number": {"bar": "missed, with an error in a change of 13% (15% among films), against a bar of 10% and 69% for predicting no change", "least_change_taken_as_resolved": "17%"}}, "failed": {"Tauc gap, between like materials": "an error in a change of 29%, against a bar of 9% and 24% for predicting no change"}}, "atoms_in_the_cell": {"Sb": 34, "Se": 23, "Te": 41}, "density_g_per_cm3": 5.692, "youngs_modulus_gpa": 20.22, "mean_coordination": 2.653, "mean_bond_length_angstrom": 2.825, "formation_energy_ev_per_atom": -0.056, "refractive_index": 4.467, "tauc_gap_ev": 0.919, "bulk_modulus_gpa": 17.209, "shear_modulus_gpa": 7.752, "hse06_gap_between_levels_at_gamma_ev": 0.325, "failures": ["It gave no response to a field. Its gap in r²SCAN is under 0.25 eV, which is too narrow for a finite field."], "structure_from_the_learned_potential": {"cubic_cell_side_angstrom": 14.691, "positions_angstrom": {"Sb": [[2.001, 12.558, 7.098], [14.365, 5.131, 5.29], [6.85, 6.683, 10.282], [13.996, 10.047, 5.705], [12.869, 7.256, 12.894], [3.692, 7.96, 0.059], [2.887, 5.185, 11.151], [5.452, 3.917, 2.247], [6.963, 7.161, 6.013], [10.392, 11.937, 3.565], [7.978, 1.04, 1.012], [13.793, 8.164, 1.949], [10.598, 4.816, 10.002], [12.178, 0.528, 12.401], [5.119, 0.394, 3.891], [9.985, 8.844, 1.344], [7.907, 3.397, 7.649], [1.426, 4.091, 0.175], [7.032, 0.758, 10.35], [10.868, 14.316, 8.462], [3.196, 7.272, 7.291], [3.356, 14.482, 10.556], [13.997, 11.393, 11.589], [13.566, 14.061, 4.862], [10.406, 5.741, 5.748], [7.676, 10.616, 6.35], [10.244, 3.455, 13.886], [2.73, 9.39, 10.979], [3.101, 12.041, 0.142], [7.241, 10.963, 0.214], [10.089, 10.199, 9.802], [1.697, 1.734, 6.263], [14.534, 2.703, 9.102], [7.598, 6.484, 13.953]], "Se": [[1.103, 5.799, 12.941], [7.883, 5.1, 4.791], [1.908, 10.077, 5.976], [4.676, 6.741, 12.222], [0.532, 7.297, 4.075], [3.256, 5.454, 1.449], [10.461, 6.466, 12.172], [4.023, 1.72, 1.94], [7.321, 1.827, 3.482], [13.276, 5.99, 0.576], [8.498, 8.792, 4.675], [1.297, 0.299, 8.679], [11.631, 1.623, 9.903], [13.161, 5.397, 9.378], [9.676, 1.023, 12.93], [6.471, 9.229, 9.773], [7.831, 3.533, 10.278], [1.47, 11.516, 10.093], [1.77, 4.005, 7.903], [11.638, 8.337, 3.378], [4.743, 1.864, 9.859], [10.488, 3.531, 7.185], [5.089, 12.846, 1.687]], "Te": [[12.113, 4.532, 3.696], [3.457, 2.815, 13.282], [1.434, 1.438, 11.991], [9.568, 6.084, 1.224], [5.909, 12.7, 9.611], [12.998, 13.537, 0.303], [4.123, 4.446, 4.955], [4.901, 13.275, 7.067], [4.754, 2.043, 6.221], [5.121, 5.453, 8.409], [9.338, 6.964, 8.553], [5.042, 10.798, 3.402], [13.615, 12.414, 7.318], [13.436, 2.053, 6.531], [12.086, 9.63, 14.291], [6.869, 3.342, 14.234], [10.342, 11.16, 7.135], [7.566, 12.547, 4.332], [12.996, 6.897, 7.31], [13.855, 1.835, 2.729], [10.712, 14.489, 4.696], [12.787, 9.348, 10.021], [8.471, 9.2, 13.009], [2.617, 9.893, 2.137], [6.154, 7.54, 1.419], [8.117, 0.484, 7.687], [10.311, 12.866, 10.853], [13.599, 11.573, 3.262], [4.781, 10.339, 13.35], [1.292, 7.314, 9.758], [10.395, 2.227, 1.734], [9.797, 12.633, 0.894], [0.783, 9.7, 13.29], [4.907, 14.382, 13.348], [7.213, 12.929, 12.823], [0.591, 0.232, 0.91], [13.003, 3.154, 13.1], [1.447, 3.273, 3.662], [2.059, 13.834, 4.57], [4.567, 7.782, 4.636], [4.358, 9.646, 8.312]]}}, "structure_relaxed_by_dft": {"cubic_cell_side_angstrom": 14.833, "positions_angstrom": {"Sb": [[1.902, 12.664, 7.297], [14.463, 5.392, 5.567], [6.75, 6.555, 10.433], [14.534, 9.416, 5.263], [13.021, 7.467, 12.861], [3.757, 7.982, 0.091], [2.84, 5.215, 11.192], [5.423, 4.036, 2.183], [7.113, 7.102, 6.134], [10.303, 12.136, 3.607], [8.028, 1.19, 1.038], [13.852, 8.377, 1.699], [11.064, 4.735, 10.192], [12.125, 0.652, 12.399], [5.179, 0.496, 3.845], [10.037, 9.016, 1.399], [8.146, 3.672, 7.933], [1.344, 4.191, 0.088], [7.16, 0.782, 10.392], [10.803, 14.218, 8.398], [3.156, 7.44, 7.249], [3.45, 14.537, 10.758], [14.294, 11.602, 11.814], [13.627, 14.064, 5.002], [10.581, 5.625, 5.839], [7.634, 10.719, 6.542], [10.275, 3.551, 13.936], [2.757, 9.367, 11.181], [3.138, 12.025, 0.13], [7.281, 11.255, 0.316], [10.259, 10.339, 9.954], [1.667, 1.733, 6.474], [14.48, 2.844, 9.307], [7.735, 6.714, 13.98]], "Se": [[1.103, 5.94, 13.013], [8.168, 5.111, 4.828], [2.041, 9.841, 6.282], [4.659, 6.86, 12.188], [0.668, 7.177, 3.934], [3.199, 5.466, 1.47], [10.679, 6.588, 12.117], [3.939, 1.853, 2.013], [7.357, 1.967, 3.498], [13.325, 6.181, 0.4], [8.626, 8.891, 4.966], [1.429, 0.143, 8.664], [11.761, 1.422, 9.957], [13.41, 5.29, 9.257], [9.648, 1.107, 13.041], [6.726, 8.999, 9.412], [8.054, 3.425, 10.503], [1.61, 11.634, 10.315], [1.783, 3.85, 8.141], [11.809, 8.509, 3.321], [4.807, 1.846, 10.119], [10.671, 3.346, 7.164], [5.086, 12.879, 1.737]], "Te": [[12.424, 4.549, 3.745], [3.349, 2.88, 13.385], [1.417, 1.45, 12.003], [9.688, 6.249, 1.151], [5.901, 12.88, 9.6], [13.41, 13.745, 0.65], [4.135, 4.508, 5.169], [4.789, 13.561, 7.119], [4.735, 1.97, 6.32], [5.127, 5.385, 8.475], [9.372, 6.553, 8.544], [5.12, 10.821, 3.447], [13.693, 12.146, 7.072], [13.588, 1.921, 6.673], [12.15, 9.761, 14.438], [6.793, 3.466, 14.432], [10.344, 11.283, 7.245], [7.525, 12.648, 4.504], [13.214, 7.744, 7.043], [14.052, 1.971, 3.043], [10.746, 14.635, 4.827], [13.021, 9.677, 10.123], [8.554, 9.442, 13.213], [2.738, 9.816, 2.186], [6.24, 7.471, 1.392], [8.198, 0.589, 7.719], [10.247, 12.975, 10.954], [13.542, 12.046, 2.814], [4.915, 10.351, 13.497], [1.293, 7.375, 9.772], [10.482, 2.386, 1.697], [9.842, 12.903, 0.944], [0.772, 9.796, 13.511], [4.744, 14.404, 13.545], [7.165, 13.176, 13.006], [0.791, 0.471, 1.157], [13.006, 3.281, 13.096], [1.519, 3.561, 3.983], [1.954, 14.004, 4.766], [4.741, 7.761, 4.703], [4.412, 9.695, 8.551]]}}, "run_times": ["melt and quench on a learned NEP in LAMMPS, and an anneal on PET-MAD-S 1.6, 6 runs (97 to 102 atoms): 911 to 1,499 s each on 4 vCPUs (AMD EPYC).", "r²SCAN+rVV10 relaxation in VASP, 6 runs (97 to 102 atoms): 589 to 3,701 s each on 16 vCPUs (AMD EPYC, Intel Xeon).", "r²SCAN response to a field in VASP, with no result, 2 runs: 60 to 103 s each on 16 vCPUs (AMD EPYC, Intel Xeon).", "r²SCAN+rVV10 elastic constants in VASP, 6 runs (97 to 102 atoms): 818 to 5,073 s each on 16 vCPUs (AMD EPYC, Intel Xeon).", "HSE06 levels in VASP, 4 runs (97 to 102 atoms): 163 to 262 s each on 16 vCPUs (AMD EPYC, Intel Xeon).", "r²SCAN optical spectrum in VASP, 4 runs (97 to 102 atoms): 596 to 1,612 s each on 16 vCPUs (AMD EPYC, Intel Xeon).", "r²SCAN response to a field in VASP, 2 runs (98 to 102 atoms): 1,649 to 2,761 s each on 16 vCPUs (AMD EPYC, Intel Xeon).", "r²SCAN+rVV10 force constants in VASP, 2 runs (98 to 102 atoms): 520 to 736 s each on 16 vCPUs (AMD EPYC, Intel Xeon)."]}